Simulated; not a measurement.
{"molecule": "RhBr4", "what": "The cross section and rate for the ionisation of rhodium tetrabromide by electrons, with its polarisability, in the gas", "formula": "Br4Rh", "about": "Each species is calculated as one molecule in vacuum, in its lowest form found. Molecules are chosen to fill series, and some have never been made.", "series": ["The ions of MBr4, in the gas", "The ions of RhX4, in the gas", "The ions of RhBrₙ, in the gas"], "method": {"structure": "The lowest form found of the neutral, a doublet, from starts that the learned potential OrbMol-v2 proposed. It was relaxed in ωB97X-D3(BJ), in PySCF.", "cross_section": "The binary-encounter-Bethe (BEB) model of Kim and Rudd (Phys. Rev. A 50, 3954), a formula with no fitted constant, on the binding and kinetic energies of Hartree–Fock orbitals from PySCF 2.15.1. Those are in def2-TZVP. The level with the largest share (43%) of the orbital that ωB97X-D3(BJ)'s ion lacks is moved to ωB97M-V's vertical ionisation energy, as is any that lies above that, and the others keep Hartree–Fock's energies, which are often too deep. The rates depend strongly on those levels, so they're rougher than the peak. It's the total over all the ions that a collision gives, but leaves out excitation followed by autoionisation. Orbitals of like energies are listed together. Atoms beyond Ne have that basis uncontracted, and SBKJC core potentials, after Huo and Kim (Chem. Phys. Lett. 319, 576). Ionisation from those cores is left out.", "on_G₀W₀'s_levels": "The same sum, on ωB97X-D3(BJ)'s orbitals in that basis, with their binding energies from PySCF's G₀W₀ (density-fitted, by analytic continuation), and with no level moved. Each estimates a band of the photoelectron spectrum, without spin–orbit coupling, though beyond about 20 eV a real band often breaks up into satellites. Levels that DFT puts deeper than 40 eV only keep DFT's energies, and are marked so. A level's make-up is Löwdin's, in the free atoms' orbitals. Each spin has levels of its own, which only roughly stand for the ion's multiplets.", "dipole_and_polarisability": "ωB97M-V without its VV10 term, in PySCF, with all electrons in x2c-TZVPPall and diffuse functions. The polarisability is the electronic part alone, from the dipole in small static fields."}, "checks_against_measurements": ["On 1 measured peak cross section of a transition metal's compound, BEB on Hartree–Fock's levels is off by 0.30 Å² (2.0%), but that is too few to judge. BEB on G₀W₀'s levels is off by 9.7%.", "The rates, and the cross sections away from the peak, aren't checked.", "On 23 measured first photoelectron bands of transition metals' compounds (mostly closed shells), G₀W₀ is off by a mean of 0.25 eV (2.6%) and at most 0.7 eV, which passes the limit of 5% that was set beforehand. Their deeper levels aren't checked.", "On 16 measured polarisabilities (of hydrides, halides, three metallocenes and OsO4), ωB97M-V is off by a mean of 0.31 Å³ (3.6%), which passes the limit of 6% that was set beforehand, as do its trends. It had no case like this one, so this counts as unchecked."], "doubts": ["Some of these results are doubtful; see the notes after them."], "vertical_ionisation_energy_eV": {"ωB97M-V": 9.72, "PBE0-D3(BJ)": 9.38, "r²SCAN-D4": 9.08, "B2GP-PLYP-D3(BJ)": 8.97, "CCSD(T)": 9.39}, "Hartree–Fock_orbitals_[binding_eV,kinetic_eV,electrons]": [[10.7, 22.6, 1], [11.1, 23.5, 1], [11.1, 27.2, 1], [11.3, 26.6, 1, "moved to the ionisation energy"], [11.4, 19.3, 2], [11.4, 25.9, 1], [11.7, 19.2, 1], [11.8, 25.5, 2], [12.1, 25.2, 1], [12.4, 20.9, 1], [12.7, 18.1, 2], [12.7, 25.1, 1], [13.0, 25.2, 1], [13.2, 18.7, 1], [13.5, 20.3, 2], [14.4, 29.0, 1], [15.1, 26.8, 1], [15.4, 21.6, 1], [16.7, 52.3, 1], [17.1, 63.2, 3], [18.0, 69.5, 2], [19.0, 71.5, 1], [28.1, 15.0, 5], [28.6, 13.1, 1], [29.6, 14.4, 2], [66.8, 65.5, 3], [71.2, 65.4, 3], [104.9, 43.6, 1], [108.4, 43.4, 1]], "BEB_cross_section_Å²": {"10 eV": 0.0213, "12 eV": 0.508, "15 eV": 3.18, "20 eV": 7.88, "30 eV": 13.8, "50 eV": 18.2, "70 eV": 18.8, "100 eV": 18.0, "200 eV": 13.9, "500 eV": 8.03, "1000 eV": 4.83}, "its_peak": {"eV": 68, "Å²": 18.8}, "BEB_rate_coefficient_for_Maxwellian_electrons_m³_per_s": {"kT = 2 eV": {"value": 4.4e-16, "with_the_methods'_highest_and_lowest_ionisation_energies": [4.4e-16, 4.9e-16]}, "kT = 3 eV": {"value": 4e-15, "with_the_methods'_highest_and_lowest_ionisation_energies": [4e-15, 4.2e-15]}, "kT = 5 eV": {"value": 2.7e-14, "with_the_methods'_highest_and_lowest_ionisation_energies": [2.7e-14, 2.8e-14]}, "kT = 10 eV": {"value": 1.4e-13, "with_the_methods'_highest_and_lowest_ionisation_energies": [1.4e-13, 1.4e-13]}}, "on_G₀W₀'s_levels": {"G₀W₀_levels_[binding_eV,kinetic_eV,electrons,make-up]": [[9.7, 40.4, 2, "76% Br 4p, 24% Rh 4d"], [10.0, 38.0, 2, "78% Br 4p, 22% Rh 4d"], [10.2, 38.9, 1, "76% Br 4p, 24% Rh 4d"], [10.5, 20.5, 3, "99% Br 4p"], [10.7, 19.7, 2, "100% Br 4p"], [10.7, 23.1, 1, "96% Br 4p"], [11.3, 21.0, 1, "91% Br 4p"], [11.6, 18.5, 3, "96% Br 4p"], [11.9, 20.2, 1, "96% Br 4p"], [12.2, 18.8, 1, "98% Br 4p"], [12.8, 37.1, 1, "53% Br 4p, 46% Rh 4d"], [13.2, 19.5, 1, "86% Br 4p"], [13.2, 21.6, 1, "82% Br 4p"], [13.5, 42.2, 1, "51% Br 4p, 45% Rh 4d"], [13.5, 49.3, 3, "63% Rh 4d, 35% Br 4p"], [13.6, 54.6, 2, "74% Rh 4d, 26% Br 4p"], [13.7, 45.3, 1, "50% Rh 4d, 46% Br 4p"], [14.0, 41.0, 1, "49% Br 4p, 45% Rh 4d"], [14.0, 57.2, 1, "75% Rh 4d, 24% Br 4p"], [24.1, 15.1, 5, "95% Br 4s"], [24.4, 15.5, 1, "95% Br 4s"], [24.7, 13.5, 2, "84% Br 4s"], [60.1, 65.6, 6, "99% Rh 4p", "DFT's"], [93.6, 44.0, 2, "98% Rh 4s", "DFT's"]], "BEB_cross_section_Å²": {"10 eV": 0.0387, "12 eV": 1.38, "15 eV": 5.07, "20 eV": 10.7, "30 eV": 17.4, "50 eV": 22.1, "70 eV": 22.5, "100 eV": 21.3, "200 eV": 16.3, "500 eV": 9.34, "1000 eV": 5.6}, "its_peak": {"eV": 64, "Å²": 22.6}, "BEB_rate_coefficient_for_Maxwellian_electrons_m³_per_s": {"kT = 2 eV": 7.7e-16, "kT = 3 eV": 6.2e-15, "kT = 5 eV": 3.8e-14, "kT = 10 eV": 1.8e-13}, "agreement": "Its first level, at 9.67 eV, is 1% below ωB97M-V's vertical ionisation energy without its spin–orbit shift. Its peak is 20% above that on Hartree–Fock's levels, and its rate at kT = 3 eV is 56% above theirs."}, "in_ωB97M-V": {"dipole_moment_D": 0.01, "mean_polarisability_Å³": 21.1}, "atoms_in_ωB97X-D3(BJ)_Å": "Rh 0.000 0.000 0.000; Br -0.285 1.786 -1.410; Br -0.713 0.872 2.038; Br 2.280 0.085 0.229; Br -0.272 -1.803 -1.449", "notes_on_the_results": {"doubts": ["In ωB97M-V, RhBr4⁺ at the neutral's structure is a mixture of spins (⟨S²⟩ is 0.35, against 0.00 for a pure singlet), and no energy is corrected for that."]}, "run_times": ["ωB97X-D3(BJ) relaxations of a neutral species, with its vibrations, and its single points in four functionals and with spin–orbit coupling, and its ions at that structure, its Hartree–Fock orbitals and its dipole in small fields, in PySCF (5 atoms): 7,018 s on 8 vCPUs (AMD EPYC).", "ωB97X-D3(BJ) single points of a neutral and its cation, with the neutral's Hartree–Fock orbitals and G0W0 levels, in PySCF (5 atoms): 512 s on 8 vCPUs (Intel Xeon)."]}